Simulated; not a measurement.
{"formula": "Ca2ZnO3", "space_group": "Cmc2_1", "property": "doping limits", "method": {"name": "r²SCAN supercells of the charged native defects, at one k-point, corrected for their size, and set against HSE06's band edges", "program": "VASP 6.6.1, with our DFT code for the band edges and the permittivity, and pydefect 0.10.1 for the correction", "known_error": "Where two crystals' limits differed by 0.75 eV or more, the one with the lower value had reached the higher measured carrier density in 26 of 26 p-type pairs, mostly against three oxides, and 36 of 47 n-type ones, and in wide gaps the limits can be too hopeful by 0.7 eV or more."}, "notes": ["The limits are from vacancies of Ca, Zn and O; interstitial Ca, Zn and O; the antisites O on Ca, O on Zn, Ca on O and Zn on O. Net charges are in brackets, with any spin. With its electrons paired, each is taken at its usual charges, or, if it has none, at growing charges of both signs, up to one that is too great for it, and beyond 4 only as far as its ions' full charges lead. Unpaired electrons are tried where one of those states has a level for them. A listed state needn't be the defect's stable one anywhere in the gap, and at a high charge may include carriers that the host traps beside it. The supercell has 72 atoms, and its images lie 9.7 Å apart. There, at one mean-value k-point, away from Γ, VASP relaxed 73 defect structures with PBEsol, and then, with r²SCAN, each defect's best at each charge that it held. A relaxation stops, often at its first step in the second functional, once it is predicted to gain under 4 meV more in the first or 8 meV in the second, and that gain is counted. One that runs out of steps may have up to 50 meV left. The size correction (after Kumagai and Oba) uses a static permittivity of 7.1 to 13.7 by axis.", "A limit is the Fermi level at which the first of these native defects costs nothing, and says nothing of whether a dopant dissolves or is shallow.", "The remaining notes are on the crystal's structure and ground state.", "The gap in r²SCAN is typically 20 to 30% too narrow, by our tests."], "caution": "Some of these results are doubtful; see the notes after them.", "structure": {"cell": {"a": 11.246, "b": 6.483, "c": 4.83}, "sites": [["Ca", "8b", 0.1601, 0.1772, 0], ["Zn", "4a", 0, 0.3382, 0.4701], ["O", "4a", 0, 0.3683, 0.051], ["O", "8b", 0.1536, 0.1766, 0.5095]], "relaxed_in": "r²SCAN", "starting_structure": "a calculated one from the Alexandria database"}, "values": {"host_band_gap_eV": 4.07, "p_type_limit_above_valence_band_eV": null, "n_type_limit_below_conduction_band_eV": 0.19, "growth_for_these_limits": "the best for each doping"}, "ground_state": {"method": "r²SCAN", "program": "our DFT code", "energy_above_hull_meV_per_atom": 100, "magnetic_order": "none"}, "notes_on_the_results": {"notes": ["Aligned by the mean electrostatic potential, HSE06's valence-band top lies 0.79 eV below r²SCAN's, and its conduction-band bottom 0.32 eV above r²SCAN's, whose gap is 2.96 eV with the supercell's settings. The chemical potentials are bounded by the crystal's competing phases, calculated in our DFT code with r²SCAN at 0 K, and by O₂ at 1000 K and 1 bar, with free energies from CODATA and the NIST-JANAF tables. Any lower form of its own formula is ignored. These energies put the crystal 100 meV per atom above its competing phases of other formulas, so it is taken as level with them, which narrows the chemical potentials' range or fixes them. No growth is in equilibrium with so unstable a crystal. Its own atoms' chemical potentials are on average 0.10 eV higher than those that are used, and one element's may be many times that, which could shift a limit either way.", "p-type limit: not settled, since the whole cell rearranged around one form of Zn on O (4+), which might pin first. The structures that did settle put it at 0.61 eV or more, counted from the valence-band top into the gap. With the Fermi level at that value, the O vacancy (2+) costs nothing. This is with chemical potentials, counted from the elements at 0 K, of −5.34 eV for Ca, −2.17 eV for Zn and −1.10 eV for O, in equilibrium with O₂ gas at 1000 K and 1 bar, solid CaO from the Materials Project and solid ZnO from the Materials Project.", "In that growth, with the Fermi level at the valence-band top, the formation energies, in the order in which the donors would pin it, are −1.21 eV for the O vacancy (2+), −0.34 eV for interstitial Zn (2+), 0.50 eV for Zn on O (4+), 1.43 eV for Ca on O (4+), 1.87 eV for Zn on O (3+, spin 1/2), 2.83 eV for Ca on O (3+, spin 1/2), 1.29 eV for the O vacancy (+, spin 1/2), 4.45 eV for Ca on O (2+), 2.46 eV for interstitial Zn (+, spin 1/2), 3.51 eV for O on Zn (+, spin 1/2) and 5.19 eV for Zn on O (+, spin 1/2). For interstitial Ca (2+), O on Ca (+), a lower form of Ca on O (4+), Zn on O (2+) and a lower form of Zn on O (3+, spin 1/2) there is only a rough estimate from PBEsol, by which each would pin the Fermi level later. Around the O vacancy (2+), its 2 nearest Zn (at first 1.94 to 2.03 Å away) move about 0.3 Å outwards, and its 2 nearest Ca (at first 2.20 Å away) move by under 0.05 Å on average.", "n-type limit: 0.19 eV, counted from the conduction-band bottom into the gap. With the Fermi level there, the Ca vacancy (2−) costs nothing. This is with chemical potentials, counted from the elements at 0 K, of −3.16 eV for Ca, 0.00 eV for Zn and −3.27 eV for O, in equilibrium with elemental Zn, solid CaO from the Materials Project and solid ZnO from the Materials Project.", "In that growth, with the Fermi level at the conduction-band bottom, the formation energies, in the order in which the acceptors would pin it, are −0.37 eV for the Ca vacancy (2−), 0.23 eV for interstitial O (2−), 0.52 eV for the Zn vacancy (2−), 1.38 eV for O on Ca (4−), 2.14 eV for O on Ca (3−, spin 1/2), 2.94 eV for O on Ca (2−), 1.93 eV for interstitial O (−, spin 1/2), 4.03 eV for O on Zn (2−), 2.18 eV for the Ca vacancy (−, spin 1/2), 5.23 eV for Zn on O (2−, spin 1), 3.61 eV for the Zn vacancy (−, spin 1/2), 5.34 eV for O on Ca (−, spin 1/2) and 5.94 eV for O on Zn (−, spin 1/2). For O on Zn (4−), O on Zn (3−), Ca on O (2−), a lower form of Zn on O (2−, spin 1), Zn on O (4−) and Zn on O (3−) there is only a rough estimate from PBEsol, by which each would pin the Fermi level later. Around the Ca vacancy (2−), its 5 nearest O (at first 2.20 to 2.46 Å away) move by up to 0.4 Å outwards.", "HSE06 often falls short in a gap this wide. DD-RSH-CAM, a hybrid whose exact exchange follows the crystal's screening in r²SCAN, puts the band edges 5.8 eV apart, by our DFT code and without spin–orbit coupling. In oxides that is often 0.5 eV or more too wide. With its edges in place of HSE06's, the same defects would give an n-type limit of 0.60 eV. In our tests on four oxides and nitrides, published n-type limits lay within about 0.2 eV of DD-RSH-CAM's, and three p-type ones between the two hybrids'.", "O on Ca (2+) and O on Zn (2+) are left out, since each doesn't hold that charge here, and takes electrons from the valence band or from distant atoms. Ca on O (4−) and Zn on O (−) are left out, since each doesn't hold that charge here, and gives electrons to the conduction band or to distant atoms. Whether a defect holds a charge was tested only in PBEsol or r²SCAN, so a state that is left out might be held with the Fermi level between r²SCAN's band edge and HSE06's. The n-type limit lies beyond r²SCAN's own band edge, so such a state could pin the Fermi level sooner. One of the runs for O on Zn (2+) gave no usable energy, so a cheaper form may have been missed. A hole or an electron in a wide orbital that is made of a band's own states is taken to move with that band's edge from r²SCAN to HSE06. The formation energies above include that change, which is 0.79 eV for the Zn vacancy (−, spin 1/2).", "Another form of this crystal is 2 meV per atom lower, so this one may be unstable to a distortion that this supercell can't hold."]}, "run_times": {"this_property": ["Our DFT code, r²SCAN single point (12 atoms, 48 k-points): 9 s on 4 vCPUs (AMD EPYC).", "Our DFT code, HSE06 single point with band energies (12 atoms, 48 k-points, bands at 1 k-point): 50 s on 16 vCPUs (AMD EPYC).", "Our DFT code, r²SCAN single point with band energies (12 atoms, 150 k-points, bands at 4 k-points): 14 s on 4 vCPUs (AMD EPYC).", "Our DFT code, r²SCAN DFPT Γ-point phonons, permittivity and Born charges with their ground state (12 atoms, 48 k-points, further k-points of its own for the field's response): 32 s on 16 vCPUs (AMD EPYC).", "pydefect, finite-size charge corrections, 104 runs: 2 to 4 s each on 4 vCPUs, summing to 4.2 min.", "Our DFT code, r²SCAN DFPT permittivity and Born charges with their ground state (12 atoms, 48 k-points, further k-points of its own for the field's response): 13 s on 16 vCPUs (AMD EPYC).", "Our DFT code, RPA@r²SCAN dielectric matrix at one q-point with its ground state (12 atoms, 4 k-points, 735 empty bands, 150 eV screening cutoff): 11 s on 16 vCPUs (AMD EPYC).", "Our DFT code, DD-RSH-CAM single point (12 atoms, 48 k-points): 52 s on 16 vCPUs (AMD EPYC).", "Our DFT code, DD-RSH-CAM's screened stand-in single point with band energies (12 atoms, 48 k-points, bands at 1 k-point): 60 s on 16 vCPUs (AMD EPYC).", "Its runs, timed or not, include those on the perfect crystal, and any on an element, but not those behind its hull of competing phases."]}}